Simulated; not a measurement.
{"formula": "Nb4C3N", "space_group": "P2/c", "property": "plasma frequency and Fermi velocity", "method": {"name": "r²SCAN", "program": "The DFT code and BoltzTraP2 26.3.1", "known_error": "In our tests on 28 metals, its plasma frequencies missed the measured ones by 13% in the median and were mostly too high, most of all in the magnets Fe and FeSn, at 1.7 and 2.6 times the measured."}, "notes": ["BoltzTraP2 interpolated the bands from 923 irreducible k-points. The sums over the Fermi surface are at 300 K, without spin–orbit coupling. The plasma frequency is Drude's, unscreened. All electrons are taken to have one mean free path λ, which isn't calculated. Correlations that make electrons heavier are left out."], "values": {"plasma_frequency_eV": 5.09, "rms_fermi_velocity_1e5_m_per_s": 6.44, "resistivity_times_mean_free_path_1e-16_ohm_m2": 12.7, "lowest_plasma_frequency_eV": 4.61, "highest_plasma_frequency_eV": 5.65, "resistivity_times_mean_free_path_along_best_axis_1e-16_ohm_m2": 10.6, "resistivity_times_mean_free_path_along_worst_axis_1e-16_ohm_m2": 14.6}, "structure": {"cell": {"a": 5.475, "b": 6.331, "c": 5.475, "beta": 109.53}, "sites": [["Nb", "4g", 0.234, 0.1312, 0.0001], ["Nb", "4g", 0.2431, 0.382, 0.4909], ["C", "2e", 0, 0.1246, 0.25], ["C", "2e", 0, 0.626, 0.25], ["C", "2f", 0.5, 0.3739, 0.25], ["N", "2f", 0.5, 0.8773, 0.25]], "relaxed_in": "r²SCAN", "starting_structure": "a calculated one from the Alexandria database"}, "ground_state": {"method": "r²SCAN", "program": "dft", "energy_above_hull_meV_per_atom": 28, "magnetic_order": "none"}, "notes_on_the_results": {"notes": ["The plasma frequency is 5.65 eV at 8° from the normal to the ab plane, 4.95 along b and 4.61 at 8° from a, with a root mean square of 5.09. On their own k-mesh, these sums have 0.27 states per eV and atom at the Fermi level.", "The resistivity times λ is 10.6 × 10⁻¹⁶ Ω m² at 9° from c, 13.5 along b and 14.6 at 9° from the normal to the bc plane, with a harmonic mean of 12.7."]}, "run_times": {"this_property": ["r²SCAN single point with band energies, 5 runs (16 atoms, 280 k-points): from 7 s (bands at 130 k-points) to 58 s (bands at 923 k-points) on 16 vCPUs, summing to 2.0 min.", "BoltzTraP2, band interpolation and Boltzmann transport, 3 runs (16 atoms, 8 bands): from 6 s (130 irreducible k-points) to 9 s (923 irreducible k-points) on 4 vCPUs (AMD EPYC), summing to 22 s.", "Together these used 34 vCPU-minutes."]}}